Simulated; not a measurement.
{"formula": "Ti3Ni2Zn3", "space_group": "P-62m", "property": "optical response and colour of a metal", "method": {"name": "r²SCAN", "program": "dft", "known_error": "In our tests on 21 metals, its reflectance near 633 nm missed the measured one by 4 percentage points in the median, but by 19 to 28 in copper, TiN and AuAl₂, and in an earlier test by 38 in VN."}, "notes": ["The spectrum is that of independent particles, without local fields or spin–orbit coupling. The free electrons' damping isn't calculated, but taken as 0.1 eV. The transitions between bands are smeared by 0.1 eV, and their lifetimes, which would smooth peaks and dips, are left out.", "A reflectance is a flat surface's at normal incidence, and the colour is that of its mirror reflection in daylight. They and ε are means over polarisations. The film is free-standing and has that mean ε, and the sunlight is AM1.5G. The sphere is far smaller than the wavelength, and a value for a range is a mean over photon energy. The dip is the lowest clear local minimum from 390 to 750 nm, and its place is only rough.", "The lowest plasmon is taken as the first energy at which ε₁ rises through zero with an ε₂ under 2, or under 5 if that zero is sharp. The strongest peak of energy loss can lie far higher. Over 8 eV ε₁ often grazes zero, so the plasmon can be many eV wide, and another zero could have counted. Its energy hasn't been tested against measurement."], "structure": {"cell": {"a": 6.583, "c": 3.04}, "sites": [["Ti", "3f", 0.4212, 0, 0], ["Ni", "2d", "1/3", "2/3", 0.5], ["Zn", "3g", 0.7703, 0, 0.5]], "relaxed_in": "r²SCAN", "starting_structure": "a calculated one from the Alexandria database"}, "values": {"unscreened_plasma_energy_of_free_electrons_eV": 3.69, "least_unscreened_plasma_energy_over_polarisations_eV": 2.81, "polarisation_of_plasmon_and_onset": "along c", "lowest_plasmon_eV": 14.75, "interband_onset_eV": null, "reflectance_percent": {"450 nm": 52, "550 nm": 58, "633 nm": 58, "650 nm": 59}, "permittivity_at_633_nm": {"ε1": -3.2, "ε2": 23}, "dip_in_reflectance": {"wavelength_nm": 480, "reflectance_percent": 48}, "interband_ε2": {"0.5 eV": 84, "0.75 eV": 37, "1 eV": 29, "1.25 eV": 34, "1.5 eV": 32, "2 eV": 22, "3 eV": 17, "5 eV": 7.4}, "plasmonic_quality_−ε1/ε2_at_633_nm": 0.14, "colour_CIELAB": {"L*": 80, "a*": 0, "b*": 5, "C*": 5}, "sunlight_absorbed_by_an_opaque_piece_percent": 40, "daylight_through_a_10_nm_film_percent": 23, "width_of_hyperbolic_range_eV": 0.0, "absorption_of_a_small_sphere_in_water_um2_per_um3": {"400 to 700 nm": 14, "700 to 1350 nm": 4.6}, "mean_interband_ε2_from_800_to_2500_nm": 39}, "ground_state": {"method": "r²SCAN", "program": "dft", "energy_above_hull_meV_per_atom": 48, "magnetic_order": "none"}, "notes_on_the_results": {"notes": ["The free electrons' plasma energy is 3.69 eV (2.8 across c and 5.0 along c). The plasmon is given for light polarised along c, where the crystal conducts best. That polarisation's ε₁ first rises through zero at 1.26 eV, but with an ε₂ of 24 that is too damped to count as a plasmon. The lowest zero that is sharp, or has little loss, is the plasmon at 14.75 eV.", "Up to 8 eV, the mean ε₂ of the transitions between bands has a local peak of 18 at 2.8 eV. For light polarised along c, the ε₂ of the transitions between bands is already over 1 at 0.3 eV, the lowest energy that is looked at, so no onset is given. A clear window, in which it stays under 1 just above the plasmon, is looked for only where the plasmon lies under 5 eV.", "At 633 nm, depending on the polarisation, it reflects 60% across c and 55% along c, a contrast of 5 points.", "Between 0.5 and 5 eV, a small sphere of it in water absorbs with its most prominent peak at 4.20 eV, where its cross-section for each volume is 52 μm² per μm³ and ε is −1.5 + 6.9i for the polarisation that absorbs most. By 5 eV that cross-section has risen further, to 64. The sphere's plasmon needs ε₁ near −3.5 and a small ε₂.", "From 2.41 eV to 2.96 eV, ε₁ is negative for one polarisation and positive for another, and that is the widest of several such stretches. But to count as hyperbolic it has to be larger in size than ε₂ in both, and no such range is 0.05 eV wide. Within that stretch it comes nearest at 2.86 eV, where ε is −3.3 + 15i across c and 5.4 + 23i along c."]}, "run_times": {"this_property": ["r²SCAN single point with independent-particle optics (8 atoms, 686 k-points, 61 empty bands, k·p interpolation between the k-points): 15 min on 4 vCPUs (AMD EPYC)."]}}